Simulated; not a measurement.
{"series": "Permittivity and gap: perovskite SrTiO₃ with 4 Ba for Sr in 8 formula units, with its cations in a quasi-random order, as a (hkl) film clamped to the lattice of SrRuO₃", "what_changes": "the film's plane", "about": "These values are gathered from the members' own records, and the series may have further members that aren't given here. A pair of members is compared in the methods that have both. The methods disagree on it if two put it in opposite orders, each by more than any stated margin, and it's otherwise too close to tell if one is within that margin. Signs are counted likewise. A percentage is null where the mean size is within the margin. Agreement between methods doesn't show that they're right.", "quantities": [{"quantity": "1000 over the static permittivity normal to the film", "methods_and_checks": ["DFT in VASP at 0 K, in small ordered cells, from structures that the learned potential PET-MAD proposed. Each functional has its own relaxations. A ferroelectric cell's permittivity is that of one frozen domain. So a dopant or strain that makes it more polar can lower it here, and yet raise it at room temperature, by bringing the Curie point nearer. No such permittivity has a check against measurements. Of the checks against measurements that bear on such cells, r²SCAN+rVV10 passed 2 and missed 4, as the members' records say. It missed the check of changes with doping and alloying. A doped cell is one arrangement in one shape of cell, either of which can decide the sign of a change. Undoped SrTiO₃ is slightly ferroelectric here in r²SCAN+rVV10 and PBEsol, but not in the LDA, so a change that undoes this can raise its permittivity. The real crystal isn't polar even when cold, because of its ions' quantum motion, which is left out here."], "members": [{"member": "(001)", "note": "As the cell repeats, its added Ba atoms form an endless network of sites under 4 Å apart. By formal charges, its ions' shifts give a polarisation in µC/cm² of 19.6 in r²SCAN+rVV10, 20.8 in PBEsol and 16.4 in the LDA. Its own record lists a doubt.", "r²SCAN+rVV10": 26.4, "PBEsol": 25.1, "LDA": 17.6}, {"member": "(110)", "note": "As the cell repeats, its added Ba atoms form an endless network of sites under 4 Å apart. By formal charges, its ions' shifts give a polarisation in µC/cm² of 16.3 in r²SCAN+rVV10, 17.3 in PBEsol and 11.4 in the LDA. Its own record lists a doubt.", "r²SCAN+rVV10": 14.7, "PBEsol": 14.3, "LDA": 6.7}, {"member": "(111)", "note": "As the cell repeats, its added Ba atoms form an endless network of sites under 4 Å apart. By formal charges, its ions' shifts give a polarisation in µC/cm² of 15.6 in r²SCAN+rVV10, 16.5 in PBEsol and 8.7 in the LDA. Its own record lists a doubt.", "r²SCAN+rVV10": 11.4, "PBEsol": 11.1, "LDA": 3.1}], "agreement": {"margin": 0.4, "all methods": {"on_each_member's_sign": {"agree": 3, "disagree": 0}, "on_each_pair's_order": {"agree": 3, "disagree": 0}}, "PBEsol against r²SCAN+rVV10": {"on_each_member's_sign": {"agree": 3, "disagree": 0}, "on_each_pair's_order": {"agree": 3, "disagree": 0}, "mean_difference": -0.667, "mean_absolute_difference_as_percent_of_the_mean_size": 3.8, "mean_absolute_difference_in_changes_between_members_as_percent_of_their_mean_size": 6.7}, "LDA against r²SCAN+rVV10": {"on_each_member's_sign": {"agree": 3, "disagree": 0}, "on_each_pair's_order": {"agree": 3, "disagree": 0}, "mean_difference": -8.37, "mean_absolute_difference_as_percent_of_the_mean_size": 47.8, "mean_absolute_difference_in_changes_between_members_as_percent_of_their_mean_size": 5.3}}}, {"quantity": "1000 over the mean static permittivity", "methods_and_checks": ["DFT in VASP at 0 K, in small ordered cells, from structures that the learned potential PET-MAD proposed. Each functional has its own relaxations. A ferroelectric cell's permittivity is that of one frozen domain. So a dopant or strain that makes it more polar can lower it here, and yet raise it at room temperature, by bringing the Curie point nearer. No such permittivity has a check against measurements. Of the checks against measurements that bear on such cells, r²SCAN+rVV10 passed 2 and missed 4, as the members' records say. It missed the check of changes with doping and alloying. A doped cell is one arrangement in one shape of cell, either of which can decide the sign of a change. Undoped SrTiO₃ is slightly ferroelectric here in r²SCAN+rVV10 and PBEsol, but not in the LDA, so a change that undoes this can raise its permittivity. The real crystal isn't polar even when cold, because of its ions' quantum motion, which is left out here."], "members": [{"member": "(001)", "note": "As the cell repeats, its added Ba atoms form an endless network of sites under 4 Å apart. By formal charges, its ions' shifts give a polarisation in µC/cm² of 19.6 in r²SCAN+rVV10, 20.8 in PBEsol and 16.4 in the LDA. Its own record lists a doubt.", "r²SCAN+rVV10": 3.4, "PBEsol": 3.3, "LDA": 6.3}, {"member": "(110)", "note": "As the cell repeats, its added Ba atoms form an endless network of sites under 4 Å apart. By formal charges, its ions' shifts give a polarisation in µC/cm² of 16.3 in r²SCAN+rVV10, 17.3 in PBEsol and 11.4 in the LDA. Its own record lists a doubt.", "r²SCAN+rVV10": 4.3, "PBEsol": 4.3, "LDA": 4.8}, {"member": "(111)", "note": "As the cell repeats, its added Ba atoms form an endless network of sites under 4 Å apart. By formal charges, its ions' shifts give a polarisation in µC/cm² of 15.6 in r²SCAN+rVV10, 16.5 in PBEsol and 8.7 in the LDA. Its own record lists a doubt.", "r²SCAN+rVV10": 7.9, "PBEsol": 7.8, "LDA": 2.8}], "agreement": {"margin": 0.3, "all methods": {"on_each_member's_sign": {"agree": 3, "disagree": 0}, "on_each_pair's_order": {"agree": 0, "disagree": 3}}, "PBEsol against r²SCAN+rVV10": {"on_each_member's_sign": {"agree": 3, "disagree": 0}, "on_each_pair's_order": {"agree": 3, "disagree": 0}, "mean_difference": -0.0667, "mean_absolute_difference_as_percent_of_the_mean_size": 1.3, "mean_absolute_difference_in_changes_between_members_as_percent_of_their_mean_size": 2.2}, "LDA against r²SCAN+rVV10": {"on_each_member's_sign": {"agree": 3, "disagree": 0}, "on_each_pair's_order": {"agree": 0, "disagree": 3}, "mean_difference": -0.567, "mean_absolute_difference_as_percent_of_the_mean_size": 54.5, "mean_absolute_difference_in_changes_between_members_as_percent_of_their_mean_size": 177.8}}}, {"quantity": "the permittivity between fields of ±1 MV/cm normal to the film", "methods_and_checks": ["DFT in VASP at 0 K, in small ordered cells, from structures that the learned potential PET-MAD proposed. Each functional has its own relaxations. Of the checks against measurements that bear on such cells, r²SCAN+rVV10 passed none and missed 1, as the members' records say. A doped cell is one arrangement in one shape of cell, either of which can decide the sign of a change."], "members": [{"member": "(001)", "note": "As the cell repeats, its added Ba atoms form an endless network of sites under 4 Å apart. Its own record lists a doubt.", "r²SCAN+rVV10": 38.1, "PBEsol": 40.0, "LDA": 61.7}, {"member": "(110)", "note": "As the cell repeats, its added Ba atoms form an endless network of sites under 4 Å apart. The field switches it in every functional. Its own record lists a doubt.", "r²SCAN+rVV10": 349.0, "PBEsol": 363.0, "LDA": 304.0}, {"member": "(111)", "note": "As the cell repeats, its added Ba atoms form an endless network of sites under 4 Å apart. The field switches it in every functional. Its own record lists a doubt.", "r²SCAN+rVV10": 353.0, "PBEsol": 368.0, "LDA": 303.0}], "agreement": {"margin": 9.1, "all methods": {"on_each_member's_sign": {"agree": 3, "disagree": 0}, "on_each_pair's_order": {"agree": 2, "disagree": 0, "too_close_to_tell": 1}}, "PBEsol against r²SCAN+rVV10": {"on_each_member's_sign": {"agree": 3, "disagree": 0}, "on_each_pair's_order": {"agree": 2, "disagree": 0, "too_close_to_tell": 1}, "mean_difference": 10.3, "mean_absolute_difference_as_percent_of_the_mean_size": 4.2, "mean_absolute_difference_in_changes_between_members_as_percent_of_their_mean_size": 4.2}, "LDA against r²SCAN+rVV10": {"on_each_member's_sign": {"agree": 3, "disagree": 0}, "on_each_pair's_order": {"agree": 2, "disagree": 0, "too_close_to_tell": 1}, "mean_difference": -23.8, "mean_absolute_difference_as_percent_of_the_mean_size": 16.0, "mean_absolute_difference_in_changes_between_members_as_percent_of_their_mean_size": 23.4}}}, {"quantity": "the gap, in eV", "methods_and_checks": ["DFT in VASP at 0 K, in small ordered cells, from structures that the learned potential PET-MAD proposed. Each functional has its own relaxations, but for the hybrids and any G₀W₀, which are on the r²SCAN+rVV10 structures. Of the checks against measurements that bear on such cells, HSE06 passed 1 and missed none, as the members' records say. A doped cell is one arrangement in one shape of cell, either of which can decide the sign of a change."], "members": [{"member": "(001)", "note": "As the cell repeats, its added Ba atoms form an endless network of sites under 4 Å apart. Its own record lists a doubt.", "r²SCAN+rVV10": 2.27, "PBEsol": 1.87, "LDA": 1.85, "HSE06": 3.38, "dielectric-dependent hybrid": 3.33}, {"member": "(110)", "note": "As the cell repeats, its added Ba atoms form an endless network of sites under 4 Å apart. Its own record lists a doubt.", "r²SCAN+rVV10": 2.37, "PBEsol": 1.98, "LDA": 1.87, "HSE06": 3.48, "dielectric-dependent hybrid": 3.41}, {"member": "(111)", "note": "As the cell repeats, its added Ba atoms form an endless network of sites under 4 Å apart. Its own record lists a doubt.", "r²SCAN+rVV10": 2.44, "PBEsol": 2.05, "LDA": 1.88, "HSE06": 3.55, "dielectric-dependent hybrid": 3.49}], "agreement": {"margin": 0.02, "all methods": {"on_each_member's_sign": {"agree": 3, "disagree": 0}, "on_each_pair's_order": {"agree": 1, "disagree": 0, "too_close_to_tell": 2}}, "PBEsol against r²SCAN+rVV10": {"on_each_member's_sign": {"agree": 3, "disagree": 0}, "on_each_pair's_order": {"agree": 3, "disagree": 0}, "mean_difference": -0.393, "mean_absolute_difference_as_percent_of_the_mean_size": 16.7, "mean_absolute_difference_in_changes_between_members_as_percent_of_their_mean_size": 5.9}, "LDA against r²SCAN+rVV10": {"on_each_member's_sign": {"agree": 3, "disagree": 0}, "on_each_pair's_order": {"agree": 1, "disagree": 0, "too_close_to_tell": 2}, "mean_difference": -0.493, "mean_absolute_difference_as_percent_of_the_mean_size": 20.9, "mean_absolute_difference_in_changes_between_members_as_percent_of_their_mean_size": 82.4}, "HSE06 against r²SCAN+rVV10": {"on_each_member's_sign": {"agree": 3, "disagree": 0}, "on_each_pair's_order": {"agree": 3, "disagree": 0}, "mean_difference": 1.11, "mean_absolute_difference_as_percent_of_the_mean_size": 47.0, "mean_absolute_difference_in_changes_between_members_as_percent_of_their_mean_size": 0.0}, "dielectric-dependent hybrid against r²SCAN+rVV10": {"on_each_member's_sign": {"agree": 3, "disagree": 0}, "on_each_pair's_order": {"agree": 3, "disagree": 0}, "mean_difference": 1.05, "mean_absolute_difference_as_percent_of_the_mean_size": 44.5, "mean_absolute_difference_in_changes_between_members_as_percent_of_their_mean_size": 11.8}}}]}